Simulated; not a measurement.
{"material": "amorphous SiO₂/largely crystalline HfO₂ with an oxide layer of 50% Gd and 50% Ge", "family": "dipole layers between amorphous silica and largely crystalline hafnia", "design": {"dopant": "Ge", "codopant": "Gd", "share": 50}, "added_cations_1e14_per_cm2": {"Gd": 3.63, "Ge": 3.63}, "method": "Learned potentials made this structure. NEP89 quenched the two films, and PET-MAD relaxed them, and then, with every mass set to 25 u, melted the middle of the stack at 5000 K, held it at 3200 K for 4.5 ps, cooled it to 1400 K in 9 ps and then to 100 K, and relaxed it. r²SCAN in VASP at 420 eV (PAW, Γ point, dipole correction) then relaxed it for up to 12 steps, towards 0.12 eV/Å. Atoms tagged 0 stayed where the potentials put them, and those tagged 2 moved as one body. A threshold shift is the vacuum step of a blank, which is the same stack with a layer of HfO₂, less this stack's. The learned potential is poor for open 4f shells, so it melted Y in place of Gd, and only the DFT relaxation tells the two apart. There Gd is trivalent, with its 4f electrons held in the core, so their levels are left out of the gap. Our DFT code has no PAW file of Eu, Gd or Yb with 4f in the core, so VASP calculated these cells. The undoped ones are our DFT code's.", "check_against_measurements": "This method missed its check: for six elements, differences between mean shifts were 0.32 V off, where 0.25 was allowed and predicting no change gives 0.44. That supports a large change's direction, and not its size. The other quantities are unchecked. Measured with Gd alone, in other stacks: about −0.35 V from a cap of unknown dose, though +0.11 V without the gate's silicon overlayer (Caraveo-Frescas et al., Applied Physics Letters, 2012). No measured shift was compared for Ge.", "limits": "There is no silicon channel, gate metal or fixed charge, and the layer was put at the interface by hand. The potentials have no explicit long-range electrostatics. PET-MAD's energies favour large dipoles more than r²SCAN's do, so it probably exaggerates differences between layers. The slab's free faces can set its gap. The melt's height is fixed by an assumed volume for each oxide, which the added thickness mostly repeats.", "note": "This is one small glass. Its step scatters from glass to glass by 0.6 to 1.2 V, depending on the layer, so only the mean of many is a prediction. A state's shares are of its weight inside VASP's PAW spheres, and another division would give other shares.", "zero_of_the_shifts": "The blank only adds HfO₂ to HfO₂, which should shift nothing, yet its vacuum step lies 0.26 ± 0.05 V from that of the stack with no layer, for an unknown cause. So the zero of these shifts is unsure by about that much, and those from the blank were mostly more negative than the measured ones.", "threshold_shift_of_all_cells_V": {"mean": -0.28, "standard_error": 0.069, "cells": 125, "mean_from_the_stack_with_no_layer": -0.024}, "r2SCAN": {"vacuum_step_hafnia_less_silica_eV": -1.25, "slab_gap_eV": 4.349, "highest_filled_state_shares": {"O": 0.92, "Si": 0.0, "Hf": 0.06, "Ge": 0.0, "Gd": 0.01}, "lowest_empty_state_shares": {"O": 0.4, "Si": 0.0, "Hf": 0.24, "Ge": 0.26, "Gd": 0.1}, "threshold_shift_V": -0.343, "largest_force_left_eV_per_angstrom": 0.098, "dopants": {"Gd": {"effective_coordination_number": 5.22, "oxygen_bond_angstrom": 2.311, "share_of_its_oxygens_on_Si": 0.05, "share_of_its_oxygens_on_Hf": 0.74}, "Ge": {"effective_coordination_number": 3.94, "oxygen_bond_angstrom": 1.765, "share_of_its_oxygens_on_Si": 0.07, "share_of_its_oxygens_on_Hf": 0.5}}, "Si_O_Si_bridges": 47, "oxygens_on_one_Si": 2, "O_O_bonds": 0}, "structure_from_the_learned_potentials": {"cell_angstrom": [10.5, 10.5, 29.0], "elements": "O O O Si O O Si O O Si Si Si O O Si Si O Si O Si O Si Si Si O O Si O Si O O O Si Si O O Si O O Si O O Si O O O O O O O O O O Si O Si Si O O Si O O O O O O O O Si O O O O O O O Hf Hf Hf Hf Hf Hf O Hf O Hf O O O O Hf O Hf O O O Hf O O Hf O O O O O O Hf Hf O O O O Hf Hf O O O O O O O O O O Hf O O O O O Hf Hf Hf Hf O Hf O Hf O O O O O Hf Ge Gd O O O O O Ge Gd O O O Ge O O O O O Ge Gd Gd O", "tags": "1001000010000011101111011111001000101000010000101111001100011000011101012112222121111112122211222211221111112121212121112122212122112222121212211111111111111111111111", "positions_angstrom": [[1.075, 1.992, 17.942], [1.394, 6.51, 7.305], [8.62, 4.161, 5.048], [0.562, 6.585, 10.786], [8.257, 10.079, 8.587], [5.277, 7.773, 5.52], [3.845, 8.242, 6.087], [9.301, 0.424, 6.486], [5.063, 8.378, 9.999], [4.896, 7.31, 8.798], [1.675, 0.043, 8.673], [8.517, 4.153, 8.176], [9.757, 8.275, 7.219], [2.667, 0.768, 7.636], [8.45, 10.043, 10.244], [7.088, 2.347, 10.923], [5.746, 2.361, 11.846], [6.628, 7.547, 6.373], [4.344, 5.936, 9.465], [2.999, 0.251, 12.678], [4.057, 2.179, 9.808], [7.552, 7.779, 12.32], [4.367, 3.67, 6.09], [4.708, 8.306, 11.587], [10.003, 10.17, 10.691], [9.996, 5.569, 11.481], [8.471, 5.071, 11.12], [0.905, 8.028, 11.496], [2.022, 5.938, 5.923], [6.277, 7.185, 7.94], [8.02, 8.672, 11.0], [3.202, 4.806, 5.956], [3.911, 0.792, 6.626], [8.727, 9.536, 7.137], [6.54, 2.65, 9.402], [3.847, 7.892, 7.691], [0.896, 9.642, 11.26], [3.892, 2.138, 5.668], [4.679, 3.568, 7.68], [0.535, 7.675, 8.026], [0.061, 2.708, 6.216], [8.075, 3.517, 11.538], [7.195, 4.681, 5.718], [7.486, 8.92, 6.306], [1.434, 8.998, 8.269], [0.747, 5.16, 5.206], [8.279, 7.951, 13.738], [3.81, 9.864, 5.845], [10.444, 7.034, 9.37], [7.727, 0.861, 10.882], [6.01, 8.25, 12.494], [3.225, 1.783, 12.241], [7.202, 4.192, 7.256], [10.064, 4.243, 5.867], [7.527, 6.198, 11.8], [3.512, 5.693, 10.853], [5.148, 2.332, 8.608], [7.341, 6.294, 5.657], [0.371, 0.977, 8.472], [4.228, 2.673, 11.35], [2.002, 10.349, 10.243], [2.702, 7.331, 5.333], [9.688, 4.899, 7.319], [8.979, 2.593, 8.292], [5.714, 4.137, 5.24], [1.922, 5.737, 10.592], [3.901, 4.254, 11.473], [8.306, 5.0, 9.514], [9.943, 1.676, 7.341], [3.857, 6.936, 11.842], [5.21, 1.019, 7.622], [3.916, 9.654, 11.96], [10.004, 0.877, 23.952], [3.012, 10.463, 16.693], [1.241, 9.961, 18.578], [1.254, 3.27, 21.936], [3.007, 4.688, 22.418], [1.254, 2.025, 23.524], [8.26, 7.27, 23.527], [9.905, 5.744, 18.389], [6.506, 4.689, 22.417], [8.263, 2.992, 19.769], [6.532, 4.407, 20.259], [8.168, 8.453, 19.856], [4.781, 9.861, 18.425], [3.017, 0.49, 18.681], [6.477, 7.126, 20.159], [8.266, 8.519, 21.945], [4.885, 7.165, 18.106], [1.256, 5.798, 22.137], [10.007, 9.934, 22.43], [1.258, 8.52, 21.944], [1.21, 3.227, 19.757], [1.271, 4.786, 18.292], [10.01, 8.566, 23.907], [3.006, 8.568, 23.9], [8.256, 2.023, 23.522], [3.004, 3.32, 23.892], [0.518, 0.886, 15.459], [6.529, 5.807, 18.66], [10.005, 3.319, 23.898], [4.755, 0.55, 22.133], [9.948, 9.646, 20.278], [9.838, 9.195, 16.845], [2.868, 1.983, 20.036], [3.069, 9.684, 20.312], [4.846, 8.396, 19.88], [3.125, 5.802, 18.392], [4.757, 5.802, 22.129], [10.015, 1.883, 19.976], [6.503, 3.319, 23.888], [2.37, 2.918, 15.594], [3.004, 9.936, 22.426], [6.529, 0.724, 17.85], [3.01, 6.125, 23.946], [5.554, 7.424, 15.059], [8.258, 0.546, 22.138], [9.982, 4.438, 20.195], [6.873, 5.724, 16.536], [6.5, 1.917, 19.666], [3.005, 0.88, 23.948], [9.944, 3.463, 15.94], [1.253, 0.548, 22.139], [4.753, 3.276, 21.934], [6.505, 9.937, 22.426], [8.091, 9.984, 18.551], [6.507, 6.126, 23.945], [6.483, 9.593, 20.393], [8.261, 3.27, 21.936], [8.258, 5.799, 22.134], [9.901, 0.391, 18.539], [4.745, 3.069, 19.803], [4.754, 2.025, 23.518], [4.759, 7.272, 23.524], [10.006, 6.124, 23.95], [10.007, 4.685, 22.422], [6.522, 9.63, 16.451], [1.257, 7.271, 23.528], [3.023, 4.481, 20.155], [6.508, 8.568, 23.898], [10.208, 7.165, 19.721], [4.757, 8.524, 21.942], [6.503, 0.879, 23.946], [1.345, 8.37, 19.829], [5.363, 5.782, 15.525], [7.832, 3.546, 16.181], [8.241, 4.47, 18.277], [5.725, 4.224, 14.828], [6.349, 2.006, 16.318], [3.769, 5.507, 16.294], [4.469, 1.878, 18.091], [0.596, 8.013, 16.566], [4.358, 3.103, 16.201], [10.076, 6.574, 16.466], [1.411, 10.33, 12.642], [8.135, 7.111, 18.266], [0.838, 2.505, 16.202], [8.439, 1.861, 17.904], [4.842, 4.476, 18.308], [1.778, 7.485, 17.807], [3.043, 7.158, 19.931], [3.307, 0.148, 14.269], [1.919, 10.375, 15.327], [4.56, 8.807, 16.413], [7.937, 7.984, 15.902], [1.62, 8.623, 15.249]]}, "structure_after_r2SCAN": {"cell_angstrom": [10.5, 10.5, 29.0], "elements": "O O O Si O O Si O O Si Si Si O O Si Si O Si O Si O Si Si Si O O Si O Si O O O Si Si O O Si O O Si O O Si O O O O O O O O O O Si O Si Si O O Si O O O O O O O O Si O O O O O O O Hf Hf Hf Hf Hf Hf O Hf O Hf O O O O Hf O Hf O O O Hf O O Hf O O O O O O Hf Hf O O O O Hf Hf O O O O O O O O O O Hf O O O O O Hf Hf Hf Hf O Hf O Hf O O O O O Hf Ge Gd O O O O O Ge Gd O O O Ge O O O O O Ge Gd Gd O", "tags": "1001000010000011101111011111001000101000010000101111001100011000011101012112222121111112122211222211221111112121212121112122212122112222121212211111111111111111111111", "positions_angstrom": [[0.919, 2.021, 17.977], [1.394, 6.51, 7.305], [8.62, 4.161, 5.048], [0.568, 6.597, 10.807], [8.257, 10.079, 8.587], [5.277, 7.773, 5.52], [3.845, 8.242, 6.087], [9.301, 0.424, 6.486], [5.039, 8.372, 10.012], [4.896, 7.31, 8.798], [1.675, 0.043, 8.673], [8.517, 4.153, 8.176], [9.757, 8.275, 7.219], [2.667, 0.768, 7.636], [8.451, 10.048, 10.242], [7.096, 2.359, 10.907], [5.762, 2.358, 11.842], [6.628, 7.547, 6.373], [4.332, 5.937, 9.466], [2.975, 0.221, 12.731], [4.071, 2.148, 9.816], [7.535, 7.79, 12.324], [4.367, 3.67, 6.09], [4.691, 8.29, 11.605], [10.007, 10.159, 10.672], [9.973, 5.609, 11.497], [8.46, 5.102, 11.106], [0.912, 8.038, 11.515], [2.022, 5.938, 5.923], [6.277, 7.185, 7.94], [8.019, 8.687, 11.015], [3.202, 4.806, 5.956], [3.911, 0.792, 6.626], [8.727, 9.536, 7.137], [6.54, 2.669, 9.392], [3.847, 7.892, 7.691], [0.895, 9.651, 11.261], [3.892, 2.138, 5.668], [4.679, 3.568, 7.68], [0.535, 7.675, 8.026], [0.061, 2.708, 6.216], [8.076, 3.542, 11.498], [7.195, 4.681, 5.718], [7.486, 8.92, 6.306], [1.434, 8.998, 8.269], [0.747, 5.16, 5.206], [8.238, 7.929, 13.757], [3.81, 9.864, 5.845], [10.468, 7.037, 9.38], [7.748, 0.881, 10.865], [6.004, 8.288, 12.496], [3.264, 1.739, 12.28], [7.202, 4.192, 7.256], [10.064, 4.243, 5.867], [7.492, 6.216, 11.774], [3.517, 5.67, 10.861], [5.148, 2.332, 8.608], [7.341, 6.294, 5.657], [0.371, 0.977, 8.472], [4.233, 2.64, 11.36], [2.004, 10.347, 10.243], [2.702, 7.331, 5.333], [9.688, 4.899, 7.319], [8.979, 2.593, 8.292], [5.714, 4.137, 5.24], [1.921, 5.738, 10.629], [3.886, 4.218, 11.461], [8.315, 5.025, 9.499], [9.943, 1.676, 7.341], [3.888, 6.895, 11.864], [5.21, 1.019, 7.622], [3.868, 9.611, 12.001], [9.83, 0.883, 23.983], [2.868, 10.592, 16.747], [1.082, 9.985, 18.643], [1.081, 3.276, 21.968], [2.833, 4.693, 22.449], [1.081, 2.031, 23.555], [8.086, 7.275, 23.558], [9.727, 5.74, 18.451], [6.333, 4.694, 22.448], [8.106, 2.984, 19.818], [6.356, 4.417, 20.312], [7.996, 8.454, 19.903], [4.586, 9.845, 18.478], [2.852, 0.506, 18.752], [6.306, 7.141, 20.207], [8.092, 8.525, 21.976], [4.718, 7.151, 18.186], [1.082, 5.804, 22.168], [9.834, 9.939, 22.461], [1.084, 8.525, 21.975], [1.041, 3.234, 19.799], [1.11, 4.803, 18.361], [9.837, 8.572, 23.938], [2.832, 8.574, 23.931], [8.082, 2.028, 23.553], [2.83, 3.326, 23.924], [0.37, 0.888, 15.47], [6.357, 5.806, 18.723], [9.831, 3.324, 23.929], [4.581, 0.555, 22.165], [9.773, 9.648, 20.317], [9.712, 9.212, 16.915], [2.682, 2.002, 20.085], [2.901, 9.69, 20.363], [4.674, 8.392, 19.925], [2.958, 5.811, 18.461], [4.584, 5.808, 22.16], [9.862, 1.895, 20.011], [6.33, 3.325, 23.919], [2.186, 2.924, 15.557], [2.83, 9.942, 22.458], [6.354, 0.685, 17.938], [2.837, 6.131, 23.977], [5.406, 7.4, 15.068], [8.084, 0.552, 22.169], [9.812, 4.447, 20.241], [6.69, 5.738, 16.616], [6.35, 1.935, 19.731], [2.832, 0.885, 23.98], [9.784, 3.486, 16.006], [1.08, 0.553, 22.17], [4.579, 3.281, 21.965], [6.332, 9.942, 22.457], [7.937, 9.959, 18.586], [6.334, 6.131, 23.976], [6.311, 9.608, 20.417], [8.088, 3.276, 21.967], [8.085, 5.804, 22.165], [9.736, 0.384, 18.587], [4.59, 3.079, 19.86], [4.58, 2.031, 23.549], [4.585, 7.278, 23.555], [9.833, 6.129, 23.981], [9.834, 4.691, 22.453], [6.329, 9.601, 16.524], [1.084, 7.276, 23.56], [2.872, 4.491, 20.202], [6.335, 8.573, 23.929], [10.077, 7.175, 19.744], [4.583, 8.53, 21.973], [6.33, 0.885, 23.978], [1.191, 8.382, 19.881], [5.187, 5.765, 15.58], [7.657, 3.519, 16.257], [8.066, 4.463, 18.349], [5.561, 4.194, 14.904], [6.173, 1.936, 16.408], [3.591, 5.531, 16.368], [4.331, 1.862, 18.207], [0.464, 8.018, 16.628], [4.168, 3.064, 16.276], [9.938, 6.579, 16.544], [1.379, 10.348, 12.647], [7.984, 7.082, 18.355], [0.674, 2.516, 16.227], [8.27, 1.842, 17.975], [4.679, 4.467, 18.363], [1.661, 7.515, 17.87], [2.877, 7.167, 19.993], [3.231, 0.081, 14.328], [1.797, 10.408, 15.371], [4.338, 8.781, 16.436], [7.77, 7.97, 15.937], [1.545, 8.638, 15.348]]}, "run_times": ["melt and quench of 2 cells with the learned potential PET-MAD, 64 runs (166 atoms): 2,104 to 4,694 s each on 4 vCPUs (AMD EPYC, Intel Xeon).", "r²SCAN relaxation in VASP, 128 runs (166 atoms): 551 to 18,823 s each on 16 vCPUs (AMD EPYC, Intel Xeon).", "HSE06 single point in VASP, 4 runs (166 atoms): 1,430 to 2,333 s each on 16 vCPUs (AMD EPYC, Intel Xeon)."]}